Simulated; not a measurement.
{"formula": "CdSe", "space_group": "P6_3mc", "property": "point defect", "of": {"defect": "Ti on Cd's site"}, "method": {"name": "r²SCAN+rVV10 supercell at one k-point, searched from several starting structures in PBEsol, corrected for its size, and set against HSE06's band edges, with the energies of the states that are stable or nearly so from a larger supercell of 96 atoms", "program": "VASP 6.6.1, with our DFT code for the band edges and the permittivity, and pydefect 0.10.1 for the correction", "known_error": "Twenty-nine levels of Ti to Cu, nearly all in tetrahedral semiconductors, were 0.2 eV from measured ones on average, but both in gaps of over 3.5 eV were 0.8 too high; formation energies were 0.5 eV off for Schottky and Frenkel pairs, nearly all in halides, and a like calculation of neutral oxygen vacancies was 0.8 eV off; those tests had no larger supercell. This method failed a later check on 3d metals on a host atom's site, though it would have passed without the cases in Ge. It missed 8 of 35 measured levels, and we allowed at most a fifth. With each missed one put at a band edge, it was off by 19% of the gap on average, and a guess of mid-gap by 23%. That leaves out 10 more, which it hadn't been run for. Of the 19 in hosts other than Ge it missed 1, and was off by 10%, against that guess's 24%."}, "notes": ["Charges from +2 to −2 were calculated, in a supercell of 48 atoms whose images lie 11.1 Å apart. There, at one mean-value k-point, away from Γ, VASP relaxed 22 defect structures with PBEsol, and then, with r²SCAN+rVV10, the best at each charge that the defect held. A relaxation stops, often at its first step in the second functional, once it is predicted to gain under 4 meV more in the first or 8 meV in the second, and that gain is counted. One that runs out of steps may have up to 50 meV left. The size correction (after Kumagai and Oba) uses a static permittivity of 9.4 to 9.9 by axis.", "Where Ti has a partly filled d or f shell, its levels are less sure, since r²SCAN misplaces such a shell.", "Each charge's spin was chosen at a k-point that splits degenerate levels, and in PBEsol unless another came close there, so a higher one may be the true one. Only the nearest neighbours are listed, so longer bonds may be left out."], "caution": "The crystal's structure or ground state is in some doubt; see the notes after the results.", "structure": {"cell": {"a": 4.317, "c": 7.042}, "sites": [["Cd", "2b", "1/3", "2/3", 0], ["Se", "2b", "1/3", "2/3", 0.3757]], "relaxed_in": "r²SCAN+rVV10", "starting_structure": "a measured one from the Crystallography Open Database"}, "values": {"host_band_gap_eV": 1.58, "stable_charges": [2, 1, 0], "transition_levels": [{"charges": "+2/+1", "above_valence_band_eV": 0.76, "below_conduction_band_eV": 0.82}, {"charges": "+1/0", "above_valence_band_eV": 1.5, "below_conduction_band_eV": 0.09}], "formation_energy_with_fermi_level_at_valence_band_top_eV": {"+2": -1.11, "+1": -0.35, "0": 1.14}, "formation_energy_with_fermi_level_in_mid_gap_eV": 0.44, "growth_for_these_energies": {"favours_the_defect": "most", "chemical_potentials_from_elements_at_0_K_eV": {"Ti": -1.27, "Cd": 0.0}, "in_equilibrium_with": ["elemental Cd", "solid Ti₃Se₄ from the Materials Project"]}, "unpaired_electrons": {"+2": 0, "+1": 1, "0": 2}, "capture_of_a_carrier": {"charge_before": 2, "captures": "electron", "zero_phonon_line_eV": 0.83, "relaxation_energy_eV": 0.3, "mean_phonon_energy_meV": 23, "huang_rhys_factor": 12.7, "classical_barrier_to_nonradiative_capture_eV": 0.24, "emission_peak_if_radiative_eV": 0.53, "emission_width_at_300_K_eV": 0.3}}, "measured": ["Measured on CdSe (P63mc): defect level above the valence band 1.69 eV (for Ti, donor (0/+), substitutional on cation site)."], "ground_state": {"method": "r²SCAN+rVV10", "program": "our DFT code", "energy_above_hull_meV_per_atom": 0, "magnetic_order": "none"}, "notes_on_the_results": {"notes": ["Aligned by the mean electrostatic potential, HSE06's valence-band top lies 0.27 eV below r²SCAN+rVV10's, and its conduction-band bottom 0.24 eV above r²SCAN+rVV10's, whose gap is 1.07 eV with the supercell's settings. Unless it is said below, a deep level stays put while those edges move, so its depth changes by that edge's shift.", "With r²SCAN+rVV10, VASP also relaxed the states that are stable or nearly so in a larger supercell, of 96 atoms whose images lie 14.1 Å apart, and corrected them likewise. That changed their energies by 0.00 eV at +2, +0.01 eV at +1 and 0.00 eV at 0. The results include those changes, while the structures, the relaxation that follows a capture and any other state's energy are the first cell's. Counting from the valence-band top, the first cell alone gave (+2/+1) at 0.75 eV; (+1/0) at 1.51 eV.", "At a charge of +2, it has 4 Se at 2.43 Å, where Cd had 4 Se at 2.64 Å. At a charge of +1, with one unpaired electron and 90% of the atoms' spin on one Ti, it has 4 Se at 2.49 Å, where Cd had 4 Se at 2.64 Å. At a charge of 0, with two unpaired electrons and 91% of the atoms' spin on one Ti, it has 4 Se at 2.58 Å, where Cd had 4 Se at 2.64 Å.", "At a charge of +2 the defect can capture an electron from the conduction-band bottom, which frees 0.83 eV. The atoms then move, by 1.9 amu^½ Å in mass-weighted distance, and give 0.30 eV to phonons, so the emission peaks at 0.53 eV. Of that relaxation, 0.07 eV is the correction for the cell's size, mostly for the ions' polarisation beyond it. The motion and its forces are only those within the cell. By the forces that set off that motion, the phonons' mean energy is 23 meV, and so the Huang–Rhys factor is 13. That makes the band 0.20 eV wide at half its height in the cold, and 0.30 eV at 300 K. The two states' parabolas cross 0.24 eV up, which is the classical barrier to capture without light. Any error in HSE06's gap passes into these energies. Stiff modes rule the phonons' mean energy, so the Huang–Rhys factor is a lower bound. This isn't the light of a transition within Ti's own d or f shells, which wasn't calculated. In our tests in GaN, this method's emission peaks were 0.15 to 0.9 eV too low.", "With the Fermi level less than 0.55 eV above the valence-band top its energy is below zero, so it would form until it had pushed the Fermi level back.", "The functionals r²SCAN+rVV10, HSE06 and DD-RSH-CAM agree that this defect can turn positive (a donor level), and that it is stable at a charge of +2, +1 and 0. A level counts here however deep it is, and needn't dope the crystal. Of the levels that can be compared, (+2/+1) differs most: r²SCAN+rVV10, HSE06 and DD-RSH-CAM put it 48%, 25% and 5% of the way up their gaps, and differ by 43% of the gap. These results aren't independent: each hybrid starts from r²SCAN+rVV10's structures and spins and tries no other charge, and r²SCAN+rVV10 takes HSE06's band edges.", "Across a series of dopants on Cd's site in this crystal, r²SCAN+rVV10, HSE06 and DD-RSH-CAM agree on the trend of the levels that all three give as values. Among 6 dopants, 11 pairs of those levels have the same charges and lie at least 5% of the gap apart in some functional, and all three put 11 of these pairs in the same order. That leaves out any level that one of them doesn't settle, on which they may agree less. On whether a dopant can turn positive, negative, both or neither anywhere in the gap, they agree for 6 of the 6 whose stable charges all three give.", "The remaining notes are on the crystal's structure and ground state.", "At its size, the gap in r²SCAN+rVV10 is typically 20 to 40% too narrow, by our tests, and can be under half the real one."]}, "run_times": {"this_property": ["Our DFT code, r²SCAN single point, 2 runs (4 atoms): 6 s (108 k-points) and 7 s (486 k-points) on 4 vCPUs (AMD EPYC).", "Our DFT code, r²SCAN single point with band energies, 3 runs (4 atoms): from 5 s (108 k-points, bands at 3 k-points) to 8 s (108 k-points, bands at 64 k-points) on 4 vCPUs (AMD EPYC), summing to 20 s.", "Our DFT code, HSE06 single point (4 atoms, 196 k-points): 13 s on 16 vCPUs (AMD EPYC).", "Our DFT code, r²SCAN DFPT Γ-point phonons, permittivity and Born charges with their ground state (4 atoms, 245 k-points, 700-point k-mesh for the density and further k-points of its own for the field's response): 83 s on 4 vCPUs (AMD EPYC).", "pydefect, finite-size charge corrections, 21 runs: 2 to 4 s each on 4 vCPUs, summing to 52 s.", "Its runs, timed or not, include those on the perfect crystal, and any on an element, but not those behind its hull of competing phases."]}}